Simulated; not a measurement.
{"property": "adsorption energy", "adsorbate": "CF3COOH", "adsorbate_name": "trifluoroacetic acid", "adsorbate_formula": "C2HF3O2", "surface": "TiN(111), with a full layer of O in the places of the next N, and H on one O in three", "series": ["Adsorption of the carboxylic acids, RCOOH, on TiN(111), with a full layer of O in the places of the next N, and H on one O in three, changing the group R", "Adsorption of CF3COOH on the metals, nitrides and oxides that meet in selective deposition, changing the surface", "Adsorption of CF3COOH on TiN(111), changing how the surface is ended"], "definition": "The energy of the slab with one adsorbate, less those of the relaxed clean slab and the free adsorbate, so that a negative one means binding. It has no zero-point, thermal or spin–orbit term.", "method": "Plane-wave PAW DFT, with a dipole correction and Gaussian smearing of 0.2 eV, extrapolated to none. r²SCAN+rVV10 relaxed the slabs at a cutoff of 570 eV with a shifted 2×2 mesh, and their energies are single points with a shifted 3×3 mesh. rev-vdW-DF2 and vdW-DF2 each relaxed the lowest structure and its references again, with no search of its own (so a looser form may be lower in it) and with the slab scaled to its own lattice, at 510 eV (570 for vdW-DF2). The free adsorbate is in a box, at Γ with 0.01 eV of smearing. The DFT code's cutoffs are the middle of a smooth edge, and its single points have its search for lower electronic states. The slab's runs have no spin.", "slab": "The slab was cut from the bulk crystal, with 7 atomic layers, of which 4 are Ti. The lowest 3 are held at the bulk's places. A held layer of O covers its back. Its cell has 48 Ti, 36 N, 24 O and 4 H, and one adsorbate on one side, which is 1.08 per nm².", "search": "The learned potential PET-MAD with D3 and another learned potential proposed poses from 240 starts and 48 further moves. DFT took a few steps in 10 trials, and went on to relax 5. The search was for the whole molecule, and didn't look for its reactions, whose products may lie much lower. Starts were put in contact, so a barrier may lie between the gas and a structure here.", "known_errors": "This sort of face wasn't checked against measurements. On others r²SCAN+rVV10 mostly bound small adsorbates too strongly, with mean errors of 23% for atoms, radicals and CO on bare metals, 31% for other molecules there and 41% on bare conducting compounds. Against the RPA on its own structures, on Cu, Ru, Mo and TiN, r²SCAN+rVV10 bound molecules more strongly by 0.42 eV on average (44%, in 38 cases), and atoms and radicals by 0.45 eV (12%, in 17). rev-vdW-DF2 did so by 21% and 13%. In 70 random cases, two searches that were at least as thorough as this one differed by over 0.05 eV in five (by up to 1.2 eV, or about 50%), and in a sixth only one of them found a minimum with the molecule whole. So a lower structure is missed in a few per cent or more. In 25 cases, 1.3 to 2 times the area moved the energy by 0.02 eV on average (1%), and 0.19 at most. On ten metallic faces two more held layers moved CO's and O's energies by 0.06 eV on average (2%), and by 0.13 at most.", "notes": ["The full, ordered layer is an idealised ending."], "adsorption_energy_eV": {"r²SCAN+rVV10": -1.08, "rev-vdW-DF2": -0.96, "vdW-DF2": -0.87}, "agreement": "The 3 functionals agree on the sign. They span 0.21 eV, or 19% of r²SCAN+rVV10's value.", "log10_of_the_desorption_rate_per_s": {"about": "Only an estimate, which takes the binding energy for the barrier. Its prefactor of 1e16 per second is assumed, and could be off by two or three powers of ten. Each 0.1 eV of error in the energy is about another, and r²SCAN+rVV10 mostly binds too strongly, so the true rate is probably higher, and may lie outside the range. A reaction may come first.", "150 °C": {"r²SCAN+rVV10": 3, "range_over_the_functionals": [3, 6]}, "300 °C": {"r²SCAN+rVV10": 7, "range_over_the_functionals": [7, 8]}}, "in_r²SCAN+rVV10": {"geometry": {"about": "A bond here is a distance within 0.4 Å of the sum of two covalent radii, or 0.3 Å with H.", "binding": "No atom of it is within bonding distance of the surface. It donates 1 hydrogen bond and accepts 2 hydrogen bonds.", "hydrogen_bonds_ang": [{"adsorbate O–H···O": 1.51}, {"surface O–H···O": 1.73}, {"surface O–H···O": 2.22}], "height_of_its_lowest_O_over_the_outermost_O_ang": 2.16, "its_most_changed_bonds_free_and_adsorbed_ang": {"O–H": [[0.969, 1.033]], "C–O": [[1.335, 1.306], [1.194, 1.209]], "C–F": [[1.326, 1.339], [1.34, 1.336], [1.34, 1.341]]}, "largest_move_in_the_slab_but_for_H_ang": {"Ti": 0.05}, "shortest_distance_to_its_periodic_images_ang": 7.05}, "parts_of_the_energy_eV": {"straining_the_slab": 0.1, "straining_the_adsorbate": 0.26, "joining_the_two_in_those_shapes": -1.44}, "rVV10's_term_within_the_whole_eV": -0.33, "bader_charges_e": {"net_on_the_adsorbate's_atoms": -0.06, "at_its_closest_bonds_before_and_after": {"adsorbate H (which had bonds to 1 O)": [0.61, 0.66], "surface O (which had bonds to 3 Ti)": [-1.23, -1.29], "adsorbate O (which had bonds to 1 C)": [-1.18, -1.22], "surface H (which had bonds to 1 O)": [0.61, 0.66]}}, "dipole_of_the_free_adsorbate_debye": 2.21, "work_function_clean_and_covered_eV": [3.53, 4.34], "d_band_centre_of_the_clean_site_from_the_fermi_level_eV": {"Ti": 0.76}, "other_relaxed_structures": [{"binding": "No atom of it is within bonding distance of the surface. It donates 1 hydrogen bond and accepts 3 hydrogen bonds.", "energy_from_the_same_zero_eV": -0.75}], "structure": {"about": "In Å, from the slab's nearest atom, with z along the outward normal.", "cell_ang": [[10.347, 0.0, 0.0], [-5.174, 8.961, 0.0], [0.0, 0.0, 31.0]], "adsorbate": ["O 0.61 -1.11 2.15", "C -0.26 -2.01 2.50", "O -1.47 -1.96 2.41", "C 0.41 -3.26 3.13", "F -0.26 -4.37 2.79", "F 1.68 -3.40 2.73", "F 0.40 -3.16 4.46", "H 0.24 -0.49 1.41"], "nearest_atoms_of_the_slab": ["O 0.00 0.00 0.00", "H -2.40 -1.55 1.01", "H 2.48 -1.52 1.02", "H 0.00 -5.93 1.04", "O -2.57 -1.49 0.05", "O 0.01 -2.98 -0.05", "Ti 0.81 -1.50 -1.11", "O 2.59 -1.50 0.06", "O 2.59 -4.48 -0.05", "O 0.01 -5.97 0.07", "Ti -1.70 0.07 -1.07", "Ti 0.91 1.44 -1.07", "O 2.59 1.49 -0.04", "H 0.01 3.01 1.03", "Ti -1.68 -3.05 -1.07", "O -2.58 -4.48 -0.05", "O 0.01 2.99 0.07", "O -2.58 1.50 -0.05"]}}, "as_the_other_functionals_relaxed_it": {"rev-vdW-DF2": {"lattice_longer_by_percent": 0.1, "distance_from_its_H_to_Ti_ang": 2.79}, "vdW-DF2": {"lattice_longer_by_percent": 2.5, "binding": "No atom of it is within bonding distance of the surface. It donates 1 hydrogen bond and accepts 1 hydrogen bond.", "distance_from_its_H_to_Ti_ang": 2.98}}, "orbital_levels_from_the_vacuum_eV": {"about": "An empty level within 1.2 eV of the vacuum is left out.", "r²SCAN+rVV10": {"free_adsorbate": {"highest_filled": -7.88, "lowest_empty": -2.14}}}, "runs_below": "They are those on the slab with its adsorbate, and any that ran out of memory. The references' had like inputs, and are left out with their warnings. The first steps were stopped after six on purpose, which the DFT code can call a failure.", "run_times": ["relaxations with a learned potential, and not DFT (120 atoms): 39 s on one shared H100.", "search for poses with the learned potential PET-MAD-S 1.6.0 and D3 (120 atoms): 1,467 s on 16 vCPUs (AMD EPYC).", "r²SCAN+rVV10 first steps from several poses in the DFT code, 3 runs (120 atoms): 384 to 977 s each on 8 vCPUs (AMD EPYC).", "r²SCAN+rVV10 relaxation, 5 runs (120 atoms): 126 to 992 s each on 8 vCPUs (AMD EPYC).", "run in the DFT code that needed more memory, 2 runs: 444 to 956 s each on 8 vCPUs (AMD EPYC).", "r²SCAN+rVV10 single point (120 atoms): 466 s on 16 vCPUs (AMD EPYC).", "r²SCAN+rVV10 single point, 3 runs (120 atoms): 654 to 822 s each on 8 vCPUs (AMD EPYC).", "rev-vdW-DF2 relaxation (120 atoms): 371 s on 8 vCPUs (AMD EPYC).", "rev-vdW-DF2 single point (120 atoms): 150 s on 8 vCPUs (AMD EPYC).", "vdW-DF2 relaxation (120 atoms): 406 s on 8 vCPUs (AMD EPYC).", "vdW-DF2 single point (120 atoms): 106 s on 16 vCPUs (AMD EPYC)."]}